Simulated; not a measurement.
{"formula": "FeNi", "space_group": "C2/m", "property": "surface energy and work function", "of": {"face": "(2 0 -1)", "termination": "Fe, with Ni at 0.91 Å beneath it as cut"}, "method": {"name": "r²SCAN on a slab", "program": "dft", "known_error": "In our r²SCAN tests on four faces of Fe and Ni, work functions were 0.25 to 1.0 eV too low, and Fe's mean surface energy matched measurement; other magnets' are untested."}, "notes": ["The slab was started in the crystal's magnetic order, and no other was tried at the face.", "The surface stress is rough: in our test on one face of a metal, it went from 0.8 to 1.9 N/m with the mesh and the thickness.", "The moments are sizes, for each element's outermost atoms, however deep those lie. Each is within a sphere whose radius is about 0.4 of its atom's shortest bond, so a change in that bond at the face changes the value by that alone.", "The cut breaks 43.5 Fe–Ni (2.44 to 2.49 Å), 14.5 Fe–Fe (2.61 Å) and 7.3 Ni–Ni (2.61 Å) bonds per nm², for the two new faces together.", "The slab is bare and stoichiometric. A learned potential (PET-OMat) chose its cut and starting positions, from which r²SCAN relaxed it. A reconstruction may have been missed, and no other thickness was tried.", "The remaining notes are on the crystal's structure and ground state.", "r²SCAN puts the magnetic metals Cr, Fe and Co too low in energy beside many of their compounds, so one that has been made can seem unstable, most of all where that element is among its competing phases.", "r²SCAN can give a metal moments that are too large, or that the real one lacks, and can choose the wrong order."], "caution": "The crystal's structure or ground state is in some doubt; see the notes after the results.", "values": {"surface_energy_J_per_m2": 2.51, "work_function_eV": 4.1, "tensile_surface_stress_averaged_over_directions_N_per_m": 0.8, "outer_atoms_move_out_from_slab_middle_A": {"Fe": -0.17}, "moment_within_spheres_of_topmost_atoms_μB": {"Fe": 3.08, "Ni": 0.9}, "their_moment_within_spheres_in_the_crystal_μB": {"Fe": 2.97, "Ni": 0.79}}, "structure": {"cell": {"a": 8.32, "b": 2.516, "c": 4.359, "beta": 99.94}, "sites": [["Fe", "4i", 0.1212, 0, 0.3557], ["Ni", "4i", 0.3718, 0, 0.1352]], "relaxed_in": "r²SCAN", "starting_structure": "a calculated one from the Alexandria database", "slab": {"atoms": 16, "thickness_A": 13.0, "surface_cell": {"a": 2.52, "b": 5.62, "gamma": 77.1}}}, "ground_state": {"method": "r²SCAN", "program": "dft", "energy_above_hull_meV_per_atom": 46, "magnetic_order": "ferromagnetic"}, "notes_on_the_results": {"notes": ["Another cut of this face gives 2.58 J/m².", "The remaining notes are on the crystal's structure and ground state.", "The crystal lies 46 meV per atom above another structure of this formula, a measured one (COD 9010017) in space group P4/mmm."]}, "run_times": {"this_property": ["The learned potential PET-OMat, first guess at the structure, which DFT may not use (4 atoms): 9 s on 4 vCPUs (Intel Xeon).", "The learned potential PET-OMat, screening and relaxations of candidate slabs, 3 runs (at most 96 atoms): from 18 s (1 face) to 75 s (13 faces) on 16 vCPUs, summing to 1.9 min.", "r²SCAN relaxation in a fixed cell, 5 runs (spin-polarised, cell with vacuum): from 22 s (12 atoms, 135 k-points, 5 steps) to 44 s (16 atoms, 105 k-points, 4 steps) on 16 vCPUs (AMD EPYC), summing to 3.0 min.", "r²SCAN single point, 8 runs (spin-polarised): from 24 s (12 atoms, 286 k-points, cell with vacuum) to 83 s (16 atoms, 220 k-points, cell with vacuum) on 16 vCPUs (AMD EPYC), summing to 6.3 min.", "Together these used 3.0 vCPU-hours.", "These runs were for 5 cuts of its faces together."]}}